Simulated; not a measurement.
{"formula": "Au5In2Ga", "space_group": "P1", "property": "optical response and colour of a metal", "method": {"name": "r²SCAN", "program": "dft", "known_error": "In our tests on 21 metals, its reflectance near 633 nm missed the measured one by 4 percentage points in the median, but by 19 to 28 in copper, TiN and AuAl₂, and in an earlier test by 38 in VN."}, "notes": ["The spectrum is that of independent particles, without local fields or spin–orbit coupling. The free electrons' damping isn't calculated, but taken as 0.1 eV. The transitions between bands are smeared by 0.1 eV, and their lifetimes, which would smooth peaks and dips, are left out.", "A reflectance is a flat surface's at normal incidence, and the colour is that of its mirror reflection in daylight. They and ε are means over polarisations. The film is free-standing and has that mean ε, and the sunlight is AM1.5G. The sphere is far smaller than the wavelength, and a value for a range is a mean over photon energy.", "r²SCAN puts the filled d bands of Au too high, so any transitions from them begin too low, in a true metal by some tenths of an eV.", "The lowest plasmon is taken as the first energy at which ε₁ rises through zero with an ε₂ under 2, or under 5 if that zero is sharp. The strongest peak of energy loss can lie far higher. Over 8 eV ε₁ often grazes zero, so the plasmon can be many eV wide, and another zero could have counted. Its energy hasn't been tested against measurement."], "caution": "The crystal's structure or ground state is in some doubt; see the notes after the results.", "structure": {"cell": {"a": 5.34, "b": 5.416, "c": 6.435, "alpha": 110.84, "beta": 112.47, "gamma": 93.41}, "sites": [["Au", "1a", 0, 0, 0], ["Au", "1a", 0.0358, 0.23, 0.4816], ["Au", "1a", 0.2361, 0.8074, 0.6593], ["Au", "1a", 0.4027, 0.4167, -0.0072], ["Au", "1a", 0.6018, 0.1713, 0.6209], ["In", "1a", -0.0198, 0.5656, 0.1398], ["In", "1a", 0.652, 0.612, 0.5113], ["Ga", "1a", 0.5422, 0.9506, 0.1379]], "relaxed_in": "r²SCAN", "starting_structure": "a calculated one from the Alexandria database"}, "values": {"unscreened_plasma_energy_of_free_electrons_eV": 6.16, "least_unscreened_plasma_energy_over_polarisations_eV": 5.73, "polarisation_of_plasmon_and_onset": "in the direction in which the crystal conducts best", "lowest_plasmon_eV": 10.63, "interband_onset_eV": null, "reflectance_percent": {"450 nm": 74, "550 nm": 75, "633 nm": 77, "650 nm": 76}, "permittivity_at_633_nm": {"ε1": -22, "ε2": 22}, "interband_ε2": {"0.5 eV": 125, "0.75 eV": 91, "1 eV": 55, "1.25 eV": 39, "1.5 eV": 31, "2 eV": 20, "3 eV": 7.8, "5 eV": 4.4}, "plasmonic_quality_−ε1/ε2_at_633_nm": 1.0, "colour_CIELAB": {"L*": 89, "a*": 1, "b*": 1, "C*": 1}, "sunlight_absorbed_by_an_opaque_piece_percent": 23, "daylight_through_a_10_nm_film_percent": 20, "width_of_hyperbolic_range_eV": 0.0, "absorption_of_a_small_sphere_in_water_um2_per_um3": {"400 to 700 nm": 12, "700 to 1350 nm": 2.6}, "mean_interband_ε2_from_800_to_2500_nm": 64}, "ground_state": {"method": "r²SCAN", "program": "dft", "energy_above_hull_meV_per_atom": 43, "magnetic_order": "none"}, "notes_on_the_results": {"notes": ["The free electrons' plasma energy is 6.16 eV (6.5 nearly perpendicular to the ab plane, 6.2 at 13° from a and 5.7 at 14° from b). The plasmon is given for light polarised in the direction in which the crystal conducts best. With the transitions between bands, the lowest plasmon lies at 10.63 eV, where that polarisation's ε₁ rises through zero and ε₂, with the free electrons' part, is 1.7.", "For light polarised in the direction in which the crystal conducts best, the ε₂ of the transitions between bands is already over 1 at 0.3 eV, the lowest energy that is looked at, so no onset is given. A clear window, in which it stays under 1 just above the plasmon, is looked for only where the plasmon lies under 5 eV.", "At 633 nm, depending on the polarisation, the reflectance runs from 73 to 79%, a contrast of 6 points.", "The absorption of a small sphere of it in water has no strong, clear peak between 0.5 and 5 eV, but rises to 108 μm² per μm³ by 5 eV. The sphere's plasmon needs ε₁ near −3.5 and a small ε₂.", "The remaining notes are on the crystal's structure and ground state.", "The crystal's relaxation moved far from the starting structure."]}, "run_times": {"this_property": ["r²SCAN single point with independent-particle optics (8 atoms, 392 k-points, 196-point k-mesh for the optics, 115 bands, k·p interpolation between the k-points): 64 s on 16 vCPUs (AMD EPYC)."]}}